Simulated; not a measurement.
{"formula": "Ba6Te3SeS2", "space_group": "C2/m", "property": "lattice thermal conductivity", "of": {"temperature_K": 300}, "method": {"name": "the phonons' Boltzmann equation with three-phonon, four-phonon and isotope scattering, and wave-like tunnelling between branches, on forces from r²SCAN+rVV10", "program": "The DFT code, phono3py 4.13 and FourPhonon 1.3, with our own scripts for the force constants", "known_error": "In our test of r²SCAN near 300 K on 44 crystals that are bonded in three dimensions, it lay typically 13% above single crystals' measured values and 50% above polycrystals', and one in ten was off by a factor of 2."}, "notes": ["Te and Se are ordered here on sites with like surroundings, over which a real sample may mix them at random. The conductivity is the ordered model's. Scattering by disorder is left out, so the disordered alloy's may be several times lower, above all where it mixes unlike masses.", "The conductivity is a mean over directions, for the perfect lattice as it is at 0 K, whether or not that survives to this temperature.", "The force constants were fitted to the forces in 118 randomly displaced supercells, with Born charges found by perturbation theory with r²SCAN.", "The strongest bonds set the cubic forces' share, which says little of a loosely held atom.", "The carriers' medians are weighted by the heat that each mode carries, and that of the free path needn't be the product of the other two. These medians follow whichever modes still carry the heat, so more scattering can raise them.", "Branches are counted from the lowest at each wavevector.", "The phonons' mesh has 810 wavevectors, and a listed mode's share of the heat is that of all its equivalent wavevectors together. The modes nearest Γ also stand for the longer waves that the mesh misses, so their shares, and those of the lowest frequencies, depend on the mesh.", "Tunnelling between branches is in the conductivity, and is left out of the shares of the heat and of the medians.", "An element's sites are numbered in the order in which the structure lists them.", "Wavevectors q are in the reciprocal axes of the conventional cell. After ≡ comes the shortest equivalent one.", "The values leave out spin–orbit coupling.", "The remaining notes are on the crystal's structure and ground state.", "The gap in r²SCAN+rVV10 is typically 20 to 30% too narrow, by our tests.", "With spin–orbit coupling a gap in r²SCAN+rVV10 is usually too narrow, so it needn't be nearer the real one than the gap without."], "values": {"conductivity_W_per_m_K": 3.4, "conductivity_by_axis_W_per_m_K": {"a": 3.4, "b": 3.1, "c": 3.7}, "isotopically_pure_conductivity_W_per_m_K": 3.4, "conductivity_in_100_nm_grains_W_per_m_K": 2.3, "conductivity_by_axis_within_one_100_nm_grain_W_per_m_K": {"a": 2.2, "b": 2.1, "c": 2.5}, "frequency_below_which_heat_is_carried_in_100_nm_grains_cm-1": {"50%": 47, "90%": 85}, "percent_of_heat_by_the_lowest_three_branches_in_100_nm_grains": 55, "lattice_thermal_diffusivity_mm2_per_s": 3.2, "isochoric_heat_capacity_MJ_per_m3_K": 1.06, "heat_carriers": {"median_free_path_nm": 36, "median_speed_km_per_s": 1.7, "median_lifetime_ps": 17, "percent_of_heat_capacity_that_carries_half_the_heat": 2.3}, "frequency_below_which_heat_is_carried_cm-1": {"50%": 38, "90%": 81}, "percent_of_heat_by_frequency_cm-1": {"0 to 10": 6, "10 to 20": 18, "20 to 30": 13, "30 to 40": 19, "40 to 50": 13, "50 to 60": 10, "60 to 70": 6, "70 to 80": 6, "80 to 90": 6, "over 90": 4}, "percent_of_heat_by_branch": {"1": 33, "2": 18, "3": 17, "4": 2, "5": 3, "6": 3, "7 to 36": 23}, "modes_that_carry_the_most_heat": [{"branch": 3, "at": "q = (0, 0, 1/9)", "equivalent_wavevectors": 2, "frequency_cm-1": 16, "speed_km_per_s": 3.4, "lifetime_ps": 160, "percent_of_heat": 2.3}, {"branch": 1, "at": "q = (0, 1/5, 0)", "equivalent_wavevectors": 2, "frequency_cm-1": 8, "speed_km_per_s": 1.7, "lifetime_ps": 540, "percent_of_heat": 2.0}, {"branch": 3, "at": "q = (1/9, 0, 0)", "equivalent_wavevectors": 2, "frequency_cm-1": 16, "speed_km_per_s": 3.4, "lifetime_ps": 130, "percent_of_heat": 2.0}, {"branch": 1, "at": "q = (1/9, 0, −1/9)", "equivalent_wavevectors": 2, "frequency_cm-1": 9, "speed_km_per_s": 1.7, "lifetime_ps": 490, "percent_of_heat": 1.8}, {"branch": 2, "at": "q = (1/9, 0, −1/9)", "equivalent_wavevectors": 2, "frequency_cm-1": 9, "speed_km_per_s": 1.7, "lifetime_ps": 490, "percent_of_heat": 1.8}, {"branch": 1, "at": "q = (0, 1/5, 1/9)", "equivalent_wavevectors": 4, "frequency_cm-1": 12, "speed_km_per_s": 1.8, "lifetime_ps": 210, "percent_of_heat": 1.5}, {"branch": 1, "at": "q = (1/9, 1/5, 0)", "equivalent_wavevectors": 4, "frequency_cm-1": 12, "speed_km_per_s": 1.8, "lifetime_ps": 210, "percent_of_heat": 1.5}, {"branch": 1, "at": "q = (1/9, 1/5, 1/9)", "equivalent_wavevectors": 4, "frequency_cm-1": 15, "speed_km_per_s": 1.6, "lifetime_ps": 220, "percent_of_heat": 1.1}], "heat_capacity_weighted_anharmonic_linewidth_percent_of_frequency": 1.7, "cubic_forces_at_classical_thermal_displacements_percent_of_harmonic": 20, "four_phonon_percent_of_heat_carrying_phonons_scattering": 8, "tunnelling_percent_of_conductivity": 6}, "structure": {"cell": {"a": 8.233, "b": 14.259, "c": 8.277, "beta": 109.37}, "sites": [["Ba", "4i", 0.2376, 0, 0.729], ["Ba", "8j", 0.246, 0.3306, 0.73], ["Te", "2a", 0, 0, 0], ["Te", "4g", 0, 0.3351, 0], ["Se", "2d", 0, 0.5, 0.5], ["S", "4h", 0, 0.167, 0.5]], "relaxed_in": "r²SCAN+rVV10", "starting_structure": "a calculated one from the Alexandria database"}, "ground_state": {"method": "r²SCAN+rVV10", "program": "dft", "energy_above_hull_meV_per_atom": 26, "magnetic_order": "none"}, "notes_on_the_results": {"notes": ["The conductivity would be 10% higher without four-phonon scattering, and 1% lower in the relaxation-time approximation.", "Our own correction for the longest sound waves, which phono3py's mesh samples poorly, gives 8% of the conductivity.", "The grains' walls are taken to scatter every phonon. The conductivity in grains includes 0.20 W/(m K) of tunnelling, which was calculated again with the walls' scattering added to the modes' widths. The values by axis within one grain include tunnelling.", "Tunnelling isn't calculated again for the mean values without four-phonon scattering and with one isotope of each element, but is held at 0.20 W/(m K).", "By the fitted force constants, the lowest optical mode at Γ is 59 cm⁻¹, with 65% of its kinetic energy on Ba (41% on Ba2 and 24% on Ba1) and 34% on Te (23% on Te1 and 11% on Te2); and the lowest mode of the waves that double the cell, at the zone-boundary point q = (1, 0, 0) ≡ (0, 1, 0), is 38 cm⁻¹, with 58% of its kinetic energy on Ba (40% on Ba1 and 18% on Ba2) and 31% on Te (21% on Te1 and 10% on Te2). Under 40 cm⁻¹ the fit can be off by tens of cm⁻¹, and can hide a weak instability. A mode can be low because its atoms are heavy, so these shares needn't show which atom is held most loosely.", "A separate calculation of its harmonic spectrum, by frozen waves, found no imaginary mode at its own wavevectors."]}, "run_times": {"this_property": ["Drawing of randomly displaced supercells: 2 s on 4 vCPUs (AMD EPYC).", "r²SCAN+rVV10 single point, 122 runs: from 7 s (36 atoms, 4 k-points) to 37 s (60 atoms, 12 k-points) on 16 vCPUs, summing to 32 min.", "r²SCAN DFPT permittivity and Born charges with their ground state (12 atoms, 32 k-points, further k-points of its own for the field's response): 34 s on 16 vCPUs (AMD EPYC).", "phono3py and FourPhonon, phonon Boltzmann transport with three-phonon scattering and randomly sampled four-phonon processes, after a fit of force constants to given forces (12 atoms, 810 three-phonon q-points): 6.8 min on 16 vCPUs (AMD EPYC).", "Together these used 10 vCPU-hours."]}}